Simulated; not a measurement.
{"material": "amorphous Hf₆₇Ti₃₃ oxide", "family": "amorphous high-κ oxides", "design": {"base": "Hf", "second": "Ti", "second_percent": 33, "third": null, "third_percent": 0, "fourth": null, "fourth_percent": 0, "nitrogen": 0}, "nominal_atomic_percent": {"Hf": 22.33, "O": 66.67, "Ti": 11.0}, "method": "One cell of this glass, which learned potentials quenched from the melt and DFT then relaxed. One cell's values scatter about the glass's. Springs kept the hot anions from pairing. So fast a quench leaves more disorder than a real glass has, and the composition may really crystallise or unmix. VASP then calculated the cells in r²SCAN+rVV10 at one k-point, without spin. A cell counts as relaxed if no force is over 0.15 eV/Å. A learned potential proposes how the ions follow a strain or a field, and directions in which it slides are pinned. That can leave one cell's modulus a fifth too high. The moduli are Voigt's averages, an upper bound. Neighbours are counted within 1.32 times the cation's usual distance to its three nearest anions, and their means are over the cations. The mean bond length averages each kind of bond's median. The formation energy is from the elements' crystals and molecules, whose runs had their own cutoff and k-meshes, with no correction. The electrons' responses are plain r²SCAN's. The spectrum is of independent electrons on a finer mesh, with the empty bands raised by HSE06's shift. Tauc's line is fitted where α is 30,000 to 200,000 per cm, and no gap is given where it ends well below the cells' lowest transitions. The index is at 633 nm, from ε∞ in a finite field, with that spectrum's dispersion.", "check_against_measurements": {"summary": "Against measurements on dense films and bulk glasses of oxides and oxynitrides, this method's mean error, and its root-mean-square error in a change, were: density 1% low and 5% (45 cases); Young's modulus 18% low and 21% (29 cases); index 1% high and 3% (34 cases); dielectric constant κ 3% low and 37% (76 cases); Tauc gap 13% low and 23% (31 cases, and 1 with no value). Over amorphous materials of all sorts, they were 1% high and 2% for 50 bond lengths, and 1% high and 13% for 53 coordination numbers. No formation energy or thermal conductivity was compared.", "properties": {"density": {"bar": "met", "least_change_taken_as_resolved": "12%"}, "Young's modulus": {"bar": "missed, with an error in a change of 21% (23% among films), against a bar of 11% and 64% for predicting no change", "least_change_taken_as_resolved": "26%"}, "refractive index": {"bar": "missed, with an error in a change of 4.1% among films, against a bar of 3.5% and 19% for predicting no change", "least_change_taken_as_resolved": "7%"}, "dielectric constant κ": {"bar": "missed, with an error in a change of 37% (45% among films), against a bar of 15% and 90% for predicting no change", "least_change_taken_as_resolved": "57%"}, "Tauc gap": {"bar": "missed, with an error in a change of 23%, against a bar of 9% and 39% for predicting no change", "least_change_taken_as_resolved": "26%"}, "mean bond length": {"bar": "missed, with an error in a change of 2.7% among films, against a bar of 2% and 22% for predicting no change", "least_change_taken_as_resolved": "4%"}, "mean coordination number": {"bar": "missed, with an error in a change of 13% (15% among films), against a bar of 10% and 69% for predicting no change", "least_change_taken_as_resolved": "17%"}}}, "atoms_in_the_cell": {"Hf": 22, "O": 66, "Ti": 11}, "density_g_per_cm3": 7.732, "youngs_modulus_gpa": 145.382, "mean_coordination": 6.212, "mean_bond_length_angstrom": 2.05, "formation_energy_ev_per_atom": -3.597, "static_dielectric_constant": 20.668, "refractive_index": 2.187, "tauc_gap_ev": 4.355, "bulk_modulus_gpa": 119.55, "shear_modulus_gpa": 56.031, "electronic_dielectric_constant": 4.596, "hse06_gap_between_levels_at_gamma_ev": 4.419, "failures": [], "structure_from_the_learned_potential": {"cubic_cell_side_angstrom": 10.585, "positions_angstrom": {"Hf": [[8.487, 6.373, 1.006], [2.613, 6.72, 7.975], [4.928, 9.866, 8.288], [3.747, 4.357, 10.518], [3.827, 0.823, 0.959], [6.416, 3.723, 2.885], [7.706, 1.141, 4.536], [3.584, 5.46, 2.984], [6.134, 6.107, 9.432], [4.676, 0.128, 4.239], [6.68, 7.055, 3.476], [6.93, 0.555, 1.394], [9.085, 6.109, 7.821], [0.839, 5.639, 0.096], [9.905, 0.921, 9.812], [0.952, 3.933, 7.641], [5.595, 5.538, 6.286], [7.942, 9.075, 9.13], [1.971, 2.222, 4.127], [0.964, 8.864, 0.281], [4.96, 8.277, 0.777], [9.418, 9.159, 3.463]], "O": [[8.304, 8.03, 7.344], [4.247, 6.425, 10.371], [2.362, 5.069, 1.328], [0.502, 0.593, 4.423], [7.11, 5.585, 7.539], [2.713, 8.554, 1.426], [8.204, 8.009, 2.278], [2.892, 3.961, 3.974], [0.75, 2.662, 5.891], [2.405, 7.644, 6.106], [5.91, 8.149, 9.027], [2.235, 4.89, 9.212], [2.973, 9.519, 4.301], [7.892, 1.125, 10.254], [7.584, 4.792, 10.332], [6.861, 9.987, 7.553], [8.854, 1.94, 6.056], [6.028, 1.727, 3.351], [10.329, 5.336, 4.557], [6.809, 9.463, 0.317], [8.387, 7.07, 9.59], [7.636, 2.883, 1.442], [10.347, 5.062, 9.058], [10.425, 7.177, 0.919], [6.544, 9.861, 4.433], [4.184, 9.924, 10.243], [3.252, 0.478, 7.868], [0.496, 2.131, 8.619], [9.887, 4.763, 1.241], [9.042, 0.315, 8.041], [8.334, 7.744, 4.662], [9.685, 9.519, 10.195], [3.004, 2.365, 10.411], [3.558, 1.52, 5.327], [8.896, 10.115, 5.318], [7.78, 2.884, 8.467], [5.498, 1.811, 0.596], [1.063, 10.2, 6.865], [3.281, 8.63, 8.081], [3.07, 1.19, 2.766], [6.489, 6.887, 0.743], [1.474, 7.341, 9.612], [6.06, 7.4, 5.48], [2.201, 6.749, 3.626], [5.559, 1.386, 8.318], [7.591, 5.436, 2.679], [6.325, 1.461, 5.962], [5.095, 10.134, 2.121], [5.513, 5.217, 4.158], [1.897, 5.315, 6.549], [4.502, 6.116, 7.779], [4.849, 4.275, 1.731], [0.405, 8.233, 4.389], [9.655, 4.375, 6.782], [0.205, 3.04, 3.384], [10.58, 6.996, 6.87], [1.406, 0.18, 10.143], [4.841, 7.359, 2.674], [10.243, 2.075, 0.85], [5.053, 3.662, 6.382], [0.458, 9.406, 2.204], [8.28, 3.15, 3.907], [4.569, 9.825, 6.186], [8.478, 0.352, 2.73], [5.408, 4.067, 9.461], [2.828, 2.876, 7.742]], "Ti": [[0.85, 6.608, 5.331], [9.812, 3.66, 5.05], [2.713, 9.414, 6.425], [6.948, 3.071, 10.069], [9.53, 3.148, 2.011], [4.41, 2.129, 6.933], [7.397, 8.719, 5.899], [10.415, 0.646, 6.044], [7.441, 1.353, 7.527], [2.227, 1.481, 8.932], [1.928, 8.537, 3.186]]}}, "structure_relaxed_by_dft": {"cubic_cell_side_angstrom": 10.577, "positions_angstrom": {"Hf": [[8.479, 6.368, 1.01], [2.629, 6.72, 7.994], [4.937, 9.852, 8.286], [3.742, 4.342, 10.514], [3.788, 0.803, 0.957], [6.409, 3.728, 2.889], [7.7, 1.144, 4.526], [3.585, 5.46, 2.977], [6.133, 6.105, 9.414], [4.679, 0.136, 4.23], [6.675, 7.055, 3.479], [6.906, 0.562, 1.392], [9.072, 6.095, 7.817], [0.836, 5.627, 0.096], [9.901, 0.919, 9.799], [0.953, 3.934, 7.64], [5.59, 5.532, 6.28], [7.939, 9.056, 9.128], [1.965, 2.219, 4.134], [0.957, 8.852, 0.28], [4.95, 8.262, 0.761], [9.409, 9.155, 3.456]], "O": [[8.284, 8.013, 7.342], [4.235, 6.427, 10.341], [2.367, 5.083, 1.33], [0.499, 0.58, 4.435], [7.105, 5.567, 7.528], [2.72, 8.582, 1.423], [8.191, 7.998, 2.282], [2.882, 3.96, 3.969], [0.757, 2.675, 5.889], [2.393, 7.651, 6.127], [5.915, 8.14, 9.008], [2.233, 4.879, 9.209], [2.965, 9.528, 4.309], [7.894, 1.123, 10.242], [7.58, 4.777, 10.326], [6.871, 9.988, 7.549], [8.851, 1.929, 6.046], [6.024, 1.72, 3.344], [10.353, 5.32, 4.54], [6.803, 9.461, 0.3], [8.375, 7.054, 9.584], [7.624, 2.864, 1.444], [10.342, 5.057, 9.045], [10.413, 7.17, 0.916], [6.539, 9.843, 4.42], [4.192, 9.91, 10.229], [3.263, 0.482, 7.853], [0.494, 2.13, 8.614], [9.877, 4.748, 1.231], [9.05, 0.323, 8.022], [8.332, 7.739, 4.66], [9.684, 9.508, 10.172], [3.003, 2.362, 10.401], [3.546, 1.517, 5.324], [8.886, 10.103, 5.31], [7.769, 2.885, 8.452], [5.476, 1.799, 0.586], [1.072, 10.209, 6.89], [3.296, 8.626, 8.084], [3.056, 1.195, 2.768], [6.483, 6.88, 0.73], [1.47, 7.332, 9.608], [6.068, 7.386, 5.48], [2.225, 6.765, 3.646], [5.559, 1.384, 8.313], [7.578, 5.429, 2.669], [6.309, 1.448, 5.95], [5.084, 10.139, 2.118], [5.504, 5.212, 4.15], [1.893, 5.329, 6.567], [4.515, 6.112, 7.777], [4.85, 4.28, 1.722], [0.404, 8.229, 4.377], [9.633, 4.377, 6.769], [0.188, 3.01, 3.379], [10.542, 6.994, 6.845], [1.419, 0.182, 10.145], [4.845, 7.348, 2.659], [10.246, 2.067, 0.845], [5.057, 3.656, 6.397], [0.452, 9.393, 2.197], [8.252, 3.161, 3.922], [4.577, 9.823, 6.186], [8.463, 0.352, 2.73], [5.4, 4.067, 9.454], [2.822, 2.874, 7.732]], "Ti": [[0.848, 6.615, 5.325], [9.808, 3.658, 5.047], [2.715, 9.417, 6.429], [6.935, 3.068, 10.062], [9.516, 3.135, 2.003], [4.409, 2.114, 6.926], [7.397, 8.72, 5.895], [10.399, 0.635, 6.054], [7.439, 1.353, 7.519], [2.227, 1.478, 8.916], [1.935, 8.542, 3.186]]}}, "run_times": ["melt and quench on the learned potential PET-MAD-S 1.6 (with VASP's single points, to correct its pressure), 6 runs (99 to 102 atoms): 4,919 to 9,639 s each on 4 vCPUs (AMD EPYC, Intel Xeon).", "r²SCAN+rVV10 relaxation in VASP, 6 runs (99 to 102 atoms): 336 to 1,054 s each on 16 vCPUs (AMD EPYC, Intel Xeon).", "r²SCAN response to a field in VASP, 4 runs (99 to 102 atoms): 1,313 to 2,227 s each on 16 vCPUs (AMD EPYC, Intel Xeon).", "r²SCAN+rVV10 force constants in VASP, 4 runs (99 to 102 atoms): 646 to 1,865 s each on 16 vCPUs (AMD EPYC, Intel Xeon).", "r²SCAN+rVV10 elastic constants in VASP, with no result: 1,605 s on 16 vCPUs (AMD EPYC).", "HSE06 levels in VASP, 4 runs (99 to 102 atoms): 171 to 482 s each on 16 vCPUs (AMD EPYC, Intel Xeon).", "r²SCAN optical spectrum in VASP, 4 runs (99 to 102 atoms): 770 to 988 s each on 16 vCPUs (AMD EPYC).", "r²SCAN+rVV10 elastic constants in VASP, 5 runs (99 to 102 atoms): 1,239 to 2,542 s each on 16 vCPUs (Intel Xeon)."]}